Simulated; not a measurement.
{"formula": "MnVO3", "space_group": "Cmcm", "property": "magnetic ground state among collinear orders", "method": {"name": "r²SCAN+U (U = 1.7 eV on Mn and 1 eV on V)", "program": "dft", "known_error": "On oxides and halides with a U in our tests, it told rightly whether a magnet has a net moment or is an antiferromagnet in 158 of 184, missed measured ordered moments by 0.3 μB on average, and gave an order to 10 of 11 that really have none. Its competing phases and elements may have used any of our builds. Put on one zero, their energies agreed within 0.13 meV per atom in nine of ten, but about one magnetic run in fifty ended in another state."}, "notes": ["The moments are spins alone, and a site's is that within a sphere whose radius is about 0.4 of its atom's shortest bond.", "A label such as O2 counts that element's sites, in the structure's order.", "In our tests on oxides, the gap in r²SCAN with a U missed measured ones by 0.5 eV on average, and was about as often too wide as too narrow."], "caution": "Some of these results are doubtful; see the notes after them.", "structure": {"cell": {"a": 5.363, "b": 10.479, "c": 5.275}, "sites": [["Mn", "4c", 0, 0.0848, 0.25], ["V", "4c", 0, 0.4325, 0.25], ["O", "4c", 0, 0.2741, 0.25], ["O", "8e", 0.2676, 0, 0]], "relaxed_in": "r²SCAN+U (U = 1.7 eV on Mn and 1 eV on V)", "starting_structure": "a calculated one from the Alexandria database"}, "values": {"magnetic_order": "ferromagnetic", "kind_of_order_is_decided_in_this_method": true, "net_moment_μB_per_formula_unit": 6.0, "magnetisation_T": 0.94, "site_moments_μB": {"Mn": 4.01, "V": 0.83, "O2": 0.04, "O1": -0.07}, "list_of_orders": [{"order": "parallel spins", "energy_meV_per_magnetic_atom": 0}, {"order": "spins opposed in none of the V–V pairs at 2.99 Å, half of the Mn–V pairs at 3.12 Å, none at 3.64 Å and half at 3.77 Å", "energy_meV_per_magnetic_atom": 4.0}, {"order": "spins opposed in half of the V–V pairs at 2.99 Å, half of the Mn–V pairs at 3.12 Å, none at 3.64 Å and half at 3.77 Å", "energy_meV_per_magnetic_atom": 6.6}, {"order": "spins opposed in none of the V–V pairs at 2.99 Å, none of the Mn–V pairs at 3.12 Å, all at 3.64 Å and none at 3.77 Å", "energy_meV_per_magnetic_atom": 19.1}, {"order": "Mn opposed to V (spins opposed in none of the V–V pairs at 2.99 Å, all of the Mn–V pairs at 3.12 Å, all at 3.64 Å and all at 3.77 Å) (0.6 μB on V)", "energy_meV_per_magnetic_atom": 38}]}, "ground_state": {"method": "r²SCAN+U", "program": "dft", "energy_above_hull_meV_per_atom": 8}, "notes_on_the_results": {"notes": ["By their coarse meshes of k-points, the list's energies can be several meV off.", "The crystal's relaxation began in space group P-1 with 10 atoms in the primitive cell, and ended within 0.03 Å of the higher symmetry of space group Cmcm.", "The pairs that O bridges at over 140° are Mn–O–V at 3.64 Å (180°).", "This is the lowest state found from 23 collinear starts. The list's distances and energies, per Mn or V atom, are from rougher runs with fewer k-points, on the structure relaxed from parallel spins. With the two compared states relaxed and with the full k-points, the best other state lies 3.7 meV per Mn or V atom higher. The list leaves out further states, from +7.0 up.", "The electrons with a U may settle in several states, and this is the lowest that a search found in this cell."]}}